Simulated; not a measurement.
{"formula": "K3Li2PdF9", "space_group": "P-3m1", "property": "effective masses", "method": {"name": "r²SCAN without spin–orbit coupling or phonons, as the bare bands' conductivity masses, averaged over each edge's carriers at 300 K", "program": "The DFT code and BoltzTraP2 26.3.1"}, "notes": ["A carrier's mass is the harmonic mean over directions.", "The distance to the next band is the least at one k-point, among the states within 0.1 eV of the edge.", "Values are capped at 50 mₑ. A heavier mass is only rough, and the interpolation's noise can make it far too light.", "The remaining notes are on the crystal's structure and ground state.", "In our tests on compounds of Rh, Ir, Pd, Pt or Au with oxygen or a halogen, the gap in r²SCAN was typically 30 to 50% narrower than HSE06's, which may itself be too wide."], "caution": "Some of these results are doubtful; see the notes after them.", "values": {"electron_mass_mₑ": 4.4, "electron_masses_by_direction_mₑ": {"in the ab plane": 3.2, "along c": 16}, "electron_density_of_states_mass_mₑ": 8.3, "effective_density_of_conduction_states_at_300_K_per_cm3": 6e+20, "conduction_bottom_at": "L", "distance_to_the_next_conduction_band_eV": 0.09, "hole_mass_mₑ": 5.0, "hole_masses_by_direction_mₑ": {"in the ab plane": 3.4, "along c": "over 50"}, "hole_density_of_states_mass_mₑ": 9.1, "effective_density_of_valence_states_at_300_K_per_cm3": 6.9e+20, "valence_top_at": "A", "distance_to_the_next_valence_band_eV": 0.01}, "structure": {"cell": {"a": 5.701, "c": 7.162}, "sites": [["K", "1a", 0, 0, 0], ["K", "2d", "1/3", "2/3", 0.2997], ["Li", "2d", "1/3", "2/3", 0.8902], ["Pd", "1b", 0, 0, 0.5], ["F", "3e", 0.5, 0, 0], ["F", "6i", 0.159, 0.841, 0.6537]], "relaxed_in": "r²SCAN", "starting_structure": "a calculated one from the Alexandria database"}, "ground_state": {"method": "r²SCAN", "program": "dft", "energy_above_hull_meV_per_atom": 19, "magnetic_order": "none"}, "notes_on_the_results": {"notes": ["Holes, whose edge lies at A: 3.36 mₑ in the ab plane and over 210 along c, with a harmonic mean of 5.00. Their density-of-states mass, with all bands and valleys, is 9.13 mₑ. At the edge's own wavevector, the next band lies 0.06 eV lower. Among the states within 0.1 eV of the edge, that vertical distance falls to about 0.01 eV.", "The gap of these bands, 1.96 eV, is well under HSE06's with spin–orbit coupling, 3.44, so their edges may be other states than the real ones, or have other shapes."], "on_the_method": {"known_error": "We have no test on bands as narrow as its electrons' and holes', whose masses depend strongly on the functional, and whose real carriers often hop as small polarons."}}, "run_times": {"this_property": ["r²SCAN single point with band energies, 2 runs (15 atoms, 4×4×4 k-mesh): 9 s (bands at 1 k-point) and 12 s (bands at 38 k-points) on 4 vCPUs (Intel Xeon).", "r²SCAN single point with band energies, 4 runs (15 atoms, 4×4×4 k-mesh): from 7 s (bands at 233 k-points) to 16 s (bands at 262 k-points) on 16 vCPUs (Intel Xeon), summing to 46 s.", "BoltzTraP2, band interpolation and Boltzmann transport (15 atoms, 5 bands, 493 irreducible k-points): 5 s on 4 vCPUs (Intel Xeon).", "Together these used 14 vCPU-minutes."]}}